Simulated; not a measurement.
{"formula": "Cs2SrMgI6", "space_group": "Fm-3m", "property": "electric field gradients and quadrupole couplings", "method": {"name": "r²SCAN+rVV10", "program": "dft", "known_error": "In our tests on 74 crystals, 83 quadrupole couplings of various elements lay typically 10% from the measured ones, and within 25% four times in five, though small ones can be far off."}, "notes": ["The gradients are for atoms at rest. Vzz is the tensor's principal value of largest size. A coupling is the size of eQVzz/h, for the isotope's tabulated quadrupole moment Q (Stone, IAEA, INDC(NDS)-0833, 2021).", "Spin–orbit coupling is left out, which can move the gradients at and beside I. In our tests it moved some heavy elements' by next to nothing, and Bi's in Bi₂Se₃ by over half.", "The remaining notes are on the crystal's structure and ground state.", "The gap of a halide in r²SCAN+rVV10 is typically 25 to 35% too narrow, by our tests.", "With spin–orbit coupling a gap in r²SCAN+rVV10 is usually too narrow, so it needn't be nearer the real one than the gap without."], "values": {"sites": {"Cs": {"Vzz_1e21_V_per_m2": 0.0}, "Sr": {"Vzz_1e21_V_per_m2": 0.0}, "Mg": {"Vzz_1e21_V_per_m2": 0.0}, "I": {"Vzz_1e21_V_per_m2": 18.6, "asymmetry": 0.0, "Vzz_axis": "along ⟨100⟩ (along its bonds to Mg and Sr)", "isotope": "127I", "quadrupole_coupling_size_MHz": 309, "highest_NQR_line_MHz": 92.8}}}, "structure": {"cell": {"a": 12.134}, "sites": [["Cs", "8c", 0.25, 0.25, 0.25], ["Sr", "4a", 0, 0, 0], ["Mg", "4b", 0.5, 0.5, 0.5], ["I", "24e", 0.2619, 0, 0]], "relaxed_in": "r²SCAN+rVV10", "starting_structure": "a calculated one from the Alexandria database"}, "ground_state": {"method": "r²SCAN+rVV10", "program": "dft", "energy_above_hull_meV_per_atom": 40, "magnetic_order": "none"}, "notes_on_the_results": {"notes": ["Among the atoms of I, Vzz lies along 3 different directions.", "By Löwdin's projections, I's p orbital along the axis of Vzz holds 1.79 electrons, and the two across it 1.86 each on average. These counts move charge from anions to cations, so they compare only between sites with like neighbours, and to about 0.03 electron. In our tests an imbalance of under 0.2 electron followed the gradient poorly."]}, "run_times": {"this_property": ["r²SCAN+rVV10 single point with electric field gradients (10 atoms, 5×5×5 k-mesh): 18 s on 4 vCPUs (Intel Xeon).", "r²SCAN+rVV10 single point (10 atoms, 5×5×5 k-mesh): 23 s on 4 vCPUs (Intel Xeon).", "Together these used 2.7 vCPU-minutes."]}}